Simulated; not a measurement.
{"material": "amorphous Al₀.₈Ga₀.₂O₁.₂₉N₀.₁₄ on GaN", "family": "amorphous insulators on GaN and silicon carbide", "design": {"channel": "GaN", "host": "Al", "guest": "Ga", "share": 0.2, "nitrogen": 0.1}, "what": "one periodic stack of amorphous Al₀.₈Ga₀.₂O₁.₂₉N₀.₁₄ and GaN(0001), with two interfaces", "formula": "Al44Ga131H18N129O78", "method": "Quenched from the melt with the learned potential PET-MAD, and partly relaxed in r²SCAN with the channel's inner planes held. The barriers use this stack's line-up, HSE06 edges for the channel, and dielectric-dependent PBE0 edges for the vibrating glass. The channel is two mirrored halves, whose backs are capped with hydrogen and face each other across a gap.", "check_against_measurements": {"summary": "Barriers for holes were compared with 18 photoemission values from three groups, mostly of simple oxides on GaN. A change of insulator within one group's values was 0.63 eV off, against 1.03 eV for predicting no change, but among the metal oxides alone it was hardly better than predicting no change. Barriers for electrons failed the same check (1.6 eV off, no better than no change), and oxynitrides, the interface's own dipole and the other properties are unchecked.", "properties": {"barrier for holes": {"bar": "missed, with an error in a change of 0.63 eV, where 0.5 was allowed and predicting no change gives 1.03", "least_change_taken_as_resolved": "0.65 eV"}}, "failed": {"barrier for electrons": "an error in a change of 1.63 eV, against a bar of 0.50 and 1.60 for predicting no change"}}, "known_limit": "Against 12 measured cases on GaN and SiC, ten of this method's conduction edges were within about 0.8 eV, as often high as low. MgO's was about 3 eV too low, and that of an oxide of Al and Ti 1.5 eV too high. So a change in the barrier for electrons between insulators was no better than predicting none.", "caveats": ["By our own rule, a cell is partly crystallised if its cations' strongest Bragg peak is over half a perfect crystal's. Glassy ones have 0.15 to 0.4 of it, and some lie between.", "The hybrid's gaps of these glasses can miss those of real films by about 2 eV either way. Silica's is 9.9 eV against a measured 8.9 (Afanas'ev and Stesmans, 2000), and MgO's barriers on GaN are 2.3 eV for holes and 0.1 for electrons, against a measured 1.2 and 2.8 (Supardan and colleagues, 2019)."], "against_photoemission": "This very pair wasn't compared. In the check's Al₂O₃ on GaN, the insulator's conduction edge over the channel's valence edge is 0.13 eV above the median of 3 series of measurements (whose values span 0.8 eV), and the barrier for holes is within 0.1 eV of the median of 2 series of measurements (whose values span 0.8 eV). Nitrogen moves the valence edge, and this design may miss by another amount.", "quench_ps": 13.8, "partly_crystallised": false, "strongest_bragg_peak_of_the_cations": 0.214, "barriers_ev": {"electrons": 2.049, "holes": 0.917}, "r2scan_gap_at_one_k_point_ev": 1.422, "largest_force_left_ev_angstrom": 0.044, "structure_from_learned_potential": {"lattice_angstrom": [[9.567, 5.524, 0.0], [-9.567, 5.524, 0.0], [0.0, 0.0, 47.481]], "sites_fractional": [["Ga", 0.0018, 0.5097, 0.5897], ["Ga", 0.1694, 0.8382, 0.5933], ["Ga", 0.001, 0.0033, 0.592], ["Ga", 0.1735, 0.3445, 0.5941], ["Ga", 0.3326, 0.67, 0.5866], ["Ga", 0.3302, 0.1615, 0.5907], ["Ga", 0.5011, 0.4985, 0.5893], ["Ga", 0.6644, 0.8316, 0.5892], ["Ga", 0.5081, 0.0011, 0.5911], ["Ga", 0.6712, 0.3331, 0.5904], ["Ga", 0.8286, 0.6655, 0.5909], ["Ga", 0.8397, 0.1699, 0.5889], ["N", 0.1659, 0.6738, 0.576], ["N", 0.3376, 0.0003, 0.5779], ["N", 0.1667, 0.1713, 0.5785], ["N", 0.3354, 0.5014, 0.5769], ["N", 0.5025, 0.836, 0.5755], ["N", 0.5002, 0.3286, 0.5781], ["N", 0.6656, 0.6658, 0.5763], ["N", 0.8349, 0.9992, 0.5776], ["N", 0.6719, 0.1684, 0.5767], ["N", 0.8317, 0.5018, 0.5766], ["N", 0.9993, 0.835, 0.5795], ["N", 0.0065, 0.3417, 0.5784], ["Ga", 0.1659, 0.6682, 0.5356], ["Ga", 0.3337, 0.9993, 0.5366], ["Ga", 0.1665, 0.1677, 0.5369], ["Ga", 0.3329, 0.499, 0.5359], ["Ga", 0.5007, 0.8344, 0.5352], ["Ga", 0.5001, 0.332, 0.5363], ["Ga", 0.6668, 0.6665, 0.5356], ["Ga", 0.8338, 0.9995, 0.5361], ["Ga", 0.6668, 0.1666, 0.5359], ["Ga", 0.833, 0.5002, 0.5359], ["Ga", 0.0004, 0.8335, 0.5371], ["Ga", 0.002, 0.3352, 0.5366], ["N", 0.0, 0.5, 0.5227], ["N", 0.1667, 0.8333, 0.5227], ["N", 0.0, 0.0, 0.5227], ["N", 0.1667, 0.3333, 0.5227], ["N", 0.3333, 0.6667, 0.5227], ["N", 0.3333, 0.1667, 0.5227], ["N", 0.5, 0.5, 0.5227], ["N", 0.6667, 0.8333, 0.5227], ["N", 0.5, 0.0, 0.5227], ["N", 0.6667, 0.3333, 0.5227], ["N", 0.8333, 0.6667, 0.5227], ["N", 0.8333, 0.1667, 0.5227], ["Ga", 0.0, 0.5, 0.4815], ["Ga", 0.1667, 0.8333, 0.4815], ["Ga", 0.0, 0.0, 0.4815], ["Ga", 0.1667, 0.3333, 0.4815], ["Ga", 0.3333, 0.6667, 0.4815], ["Ga", 0.3333, 0.1667, 0.4815], ["Ga", 0.5, 0.5, 0.4815], ["Ga", 0.6667, 0.8333, 0.4815], ["Ga", 0.5, 0.0, 0.4815], ["Ga", 0.6667, 0.3333, 0.4815], ["Ga", 0.8333, 0.6667, 0.4815], ["Ga", 0.8333, 0.1667, 0.4815], ["N", 0.1667, 0.6667, 0.468], ["N", 0.3333, 1.0, 0.468], ["N", 0.1667, 0.1667, 0.468], ["N", 0.3333, 0.5, 0.468], ["N", 0.5, 0.8333, 0.468], ["N", 0.5, 0.3333, 0.468], ["N", 0.6667, 0.6667, 0.468], ["N", 0.8333, 1.0, 0.468], ["N", 0.6667, 0.1667, 0.468], ["N", 0.8333, 0.5, 0.468], ["N", 0.0, 0.8333, 0.468], ["N", 1.0, 0.3333, 0.468], ["Ga", 0.1667, 0.6667, 0.4268], ["Ga", 0.3333, 1.0, 0.4268], ["Ga", 0.1667, 0.1667, 0.4268], ["Ga", 0.3333, 0.5, 0.4268], ["Ga", 0.5, 0.8333, 0.4268], ["Ga", 0.5, 0.3333, 0.4268], ["Ga", 0.6667, 0.6667, 0.4268], ["Ga", 0.8333, 1.0, 0.4268], ["Ga", 0.6667, 0.1667, 0.4268], ["Ga", 0.8333, 0.5, 0.4268], ["Ga", 0.0, 0.8333, 0.4268], ["Ga", 1.0, 0.3333, 0.4268], ["N", 0.0, 0.5, 0.4133], ["N", 0.1667, 0.8333, 0.4133], ["N", 0.0, 0.0, 0.4133], ["N", 0.1667, 0.3333, 0.4133], ["N", 0.3333, 0.6667, 0.4133], ["N", 0.3333, 0.1667, 0.4133], ["N", 0.5, 0.5, 0.4133], ["N", 0.6667, 0.8333, 0.4133], ["N", 0.5, 0.0, 0.4133], ["N", 0.6667, 0.3333, 0.4133], ["N", 0.8333, 0.6667, 0.4133], ["N", 0.8333, 0.1667, 0.4133], ["Ga", 0.0, 0.5, 0.3721], ["Ga", 0.1667, 0.8333, 0.3721], ["Ga", 0.0, 0.0, 0.3721], ["Ga", 0.1667, 0.3333, 0.3721], ["Ga", 0.3333, 0.6667, 0.3721], ["Ga", 0.3333, 0.1667, 0.3721], ["Ga", 0.5, 0.5, 0.3721], ["Ga", 0.6667, 0.8333, 0.3721], ["Ga", 0.5, 0.0, 0.3721], ["Ga", 0.6667, 0.3333, 0.3721], ["Ga", 0.8333, 0.6667, 0.3721], ["Ga", 0.8333, 0.1667, 0.3721], ["N", 0.1667, 0.6667, 0.3586], ["N", 0.3333, 1.0, 0.3586], ["N", 0.1667, 0.1667, 0.3586], ["N", 0.3333, 0.5, 0.3586], ["N", 0.5, 0.8333, 0.3586], ["N", 0.5, 0.3333, 0.3586], ["N", 0.6667, 0.6667, 0.3586], ["N", 0.8333, 1.0, 0.3586], ["N", 0.6667, 0.1667, 0.3586], ["N", 0.8333, 0.5, 0.3586], ["N", 0.0, 0.8333, 0.3586], ["N", 1.0, 0.3333, 0.3586], ["H", 0.3333, 1.0, 0.3372], ["H", 0.1667, 0.1667, 0.3372], ["H", 0.3333, 0.5, 0.3372], ["H", 0.5, 0.8333, 0.3372], ["H", 0.6667, 0.6667, 0.3372], ["H", 0.6667, 0.1667, 0.3372], ["H", 0.8333, 0.5, 0.3372], ["H", 0.0, 0.8333, 0.3372], ["H", 1.0, 0.3333, 0.3372], ["Ga", 0.0087, 0.5053, 0.9978], ["Ga", 0.1699, 0.8393, 0.0021], ["Ga", 0.0003, 0.0027, 0.0003], ["Ga", 0.1578, 0.3304, 0.0], ["Ga", 0.3377, 0.6782, 0.001], ["Ga", 0.3399, 0.1818, 0.9974], ["Ga", 0.507, 0.5036, 0.0027], ["Ga", 0.668, 0.8334, 0.9981], ["Ga", 0.5012, 0.0024, 0.9997], ["Ga", 0.6685, 0.3369, 0.9989], ["Ga", 0.8368, 0.6704, 0.0014], ["Ga", 0.8318, 0.1679, 0.0016], ["N", 0.1681, 0.6722, 0.0148], ["N", 0.3381, 0.0111, 0.0123], ["N", 0.1696, 0.1684, 0.0129], ["N", 0.3323, 0.5016, 0.011], ["N", 0.5071, 0.8405, 0.0138], ["N", 0.5036, 0.3344, 0.0145], ["N", 0.6717, 0.6726, 0.0152], ["N", 0.834, 0.0013, 0.0131], ["N", 0.6663, 0.1697, 0.0131], ["N", 0.8375, 0.5017, 0.0117], ["N", 0.0023, 0.8384, 0.0141], ["N", 0.9974, 0.3345, 0.0141], ["Ga", 0.1661, 0.6667, 0.0551], ["Ga", 0.3347, 0.0025, 0.0541], ["Ga", 0.1677, 0.1665, 0.0544], ["Ga", 0.3329, 0.5002, 0.0541], ["Ga", 0.5018, 0.8347, 0.0546], ["Ga", 0.5003, 0.3323, 0.055], ["Ga", 0.6678, 0.6683, 0.0553], ["Ga", 0.8329, 0.9993, 0.0545], ["Ga", 0.6663, 0.1671, 0.0545], ["Ga", 0.8342, 0.4998, 0.0539], ["Ga", 0.0002, 0.8341, 0.0551], ["Ga", 0.9997, 0.3339, 0.0548], ["N", 0.0, 0.5, 0.0682], ["N", 0.1667, 0.8333, 0.0682], ["N", 0.0, 0.0, 0.0682], ["N", 0.1667, 0.3333, 0.0682], ["N", 0.3333, 0.6667, 0.0682], ["N", 0.3333, 0.1667, 0.0682], ["N", 0.5, 0.5, 0.0682], ["N", 0.6667, 0.8333, 0.0682], ["N", 0.5, 0.0, 0.0682], ["N", 0.6667, 0.3333, 0.0682], ["N", 0.8333, 0.6667, 0.0682], ["N", 0.8333, 0.1667, 0.0682], ["Ga", 0.0, 0.5, 0.1094], ["Ga", 0.1667, 0.8333, 0.1094], ["Ga", 0.0, 0.0, 0.1094], ["Ga", 0.1667, 0.3333, 0.1094], ["Ga", 0.3333, 0.6667, 0.1094], ["Ga", 0.3333, 0.1667, 0.1094], ["Ga", 0.5, 0.5, 0.1094], ["Ga", 0.6667, 0.8333, 0.1094], ["Ga", 0.5, 0.0, 0.1094], ["Ga", 0.6667, 0.3333, 0.1094], ["Ga", 0.8333, 0.6667, 0.1094], ["Ga", 0.8333, 0.1667, 0.1094], ["N", 0.1667, 0.6667, 0.1229], ["N", 0.3333, 1.0, 0.1229], ["N", 0.1667, 0.1667, 0.1229], ["N", 0.3333, 0.5, 0.1229], ["N", 0.5, 0.8333, 0.1229], ["N", 0.5, 0.3333, 0.1229], ["N", 0.6667, 0.6667, 0.1229], ["N", 0.8333, 1.0, 0.1229], ["N", 0.6667, 0.1667, 0.1229], ["N", 0.8333, 0.5, 0.1229], ["N", 0.0, 0.8333, 0.1229], ["N", 1.0, 0.3333, 0.1229], ["Ga", 0.1667, 0.6667, 0.1641], ["Ga", 0.3333, 1.0, 0.1641], ["Ga", 0.1667, 0.1667, 0.1641], ["Ga", 0.3333, 0.5, 0.1641], ["Ga", 0.5, 0.8333, 0.1641], ["Ga", 0.5, 0.3333, 0.1641], ["Ga", 0.6667, 0.6667, 0.1641], ["Ga", 0.8333, 1.0, 0.1641], ["Ga", 0.6667, 0.1667, 0.1641], ["Ga", 0.8333, 0.5, 0.1641], ["Ga", 0.0, 0.8333, 0.1641], ["Ga", 1.0, 0.3333, 0.1641], ["N", 0.0, 0.5, 0.1776], ["N", 0.1667, 0.8333, 0.1776], ["N", 0.0, 0.0, 0.1776], ["N", 0.1667, 0.3333, 0.1776], ["N", 0.3333, 0.6667, 0.1776], ["N", 0.3333, 0.1667, 0.1776], ["N", 0.5, 0.5, 0.1776], ["N", 0.6667, 0.8333, 0.1776], ["N", 0.5, 0.0, 0.1776], ["N", 0.6667, 0.3333, 0.1776], ["N", 0.8333, 0.6667, 0.1776], ["N", 0.8333, 0.1667, 0.1776], ["Ga", 0.0, 0.5, 0.2188], ["Ga", 0.1667, 0.8333, 0.2188], ["Ga", 0.0, 0.0, 0.2188], ["Ga", 0.1667, 0.3333, 0.2188], ["Ga", 0.3333, 0.6667, 0.2188], ["Ga", 0.3333, 0.1667, 0.2188], ["Ga", 0.5, 0.5, 0.2188], ["Ga", 0.6667, 0.8333, 0.2188], ["Ga", 0.5, 0.0, 0.2188], ["Ga", 0.6667, 0.3333, 0.2188], ["Ga", 0.8333, 0.6667, 0.2188], ["Ga", 0.8333, 0.1667, 0.2188], ["N", 0.1667, 0.6667, 0.2323], ["N", 0.3333, 1.0, 0.2323], ["N", 0.1667, 0.1667, 0.2323], ["N", 0.3333, 0.5, 0.2323], ["N", 0.5, 0.8333, 0.2323], ["N", 0.5, 0.3333, 0.2323], ["N", 0.6667, 0.6667, 0.2323], ["N", 0.8333, 1.0, 0.2323], ["N", 0.6667, 0.1667, 0.2323], ["N", 0.8333, 0.5, 0.2323], ["N", 0.0, 0.8333, 0.2323], ["N", 1.0, 0.3333, 0.2323], ["H", 0.3333, 1.0, 0.2538], ["H", 0.1667, 0.1667, 0.2538], ["H", 0.3333, 0.5, 0.2538], ["H", 0.5, 0.8333, 0.2538], ["H", 0.6667, 0.6667, 0.2538], ["H", 0.6667, 0.1667, 0.2538], ["H", 0.8333, 0.5, 0.2538], ["H", 0.0, 0.8333, 0.2538], ["H", 1.0, 0.3333, 0.2538], ["Ga", 0.7329, 0.5549, 0.7023], ["Al", 0.9748, 0.8639, 0.8786], ["O", 0.5018, 0.2861, 0.9083], ["O", 0.2134, 0.188, 0.9135], ["Al", 0.3252, 0.8742, 0.9456], ["O", 0.3673, 0.4677, 0.818], ["Al", 0.0133, 0.8512, 0.9485], ["N", 0.1138, 0.7615, 0.7075], ["N", 0.2856, 0.4844, 0.9281], ["Al", 0.0477, 0.8825, 0.7189], ["O", 0.86, 0.7055, 0.9619], ["Al", 0.7559, 0.7784, 0.7381], ["O", 0.3515, 0.8087, 0.6678], ["O", 0.4568, 0.9287, 0.7258], ["O", 0.1355, 0.0145, 0.6876], ["O", 0.7194, 0.3335, 0.629], ["Al", 0.7519, 0.874, 0.8486], ["O", 0.47, 0.6013, 0.8772], ["O", 0.0273, 0.8286, 0.9125], ["Al", 0.6294, 0.9599, 0.7352], ["O", 0.0554, 0.0886, 0.7761], ["Al", 0.2096, 0.5851, 0.943], ["O", 0.3332, 0.7312, 0.9647], ["O", 0.6729, 0.9418, 0.7735], ["O", 0.7145, 0.0104, 0.8625], ["Al", 0.6253, 0.6446, 0.6457], ["Al", 0.8128, 0.1517, 0.8879], ["Al", 0.18, 0.6876, 0.6454], ["O", 0.9648, 0.7823, 0.7847], ["Al", 0.2571, 0.3188, 0.9409], ["N", 0.3957, 0.1861, 0.736], ["O", 0.4965, 0.0125, 0.9594], ["Al", 0.3345, 0.1342, 0.9043], ["Al", 0.0919, 0.4324, 0.8557], ["O", 0.1901, 0.5814, 0.8756], ["Al", 0.6394, 0.6137, 0.886], ["O", 0.9144, 0.2263, 0.7688], ["Al", 0.9555, 0.103, 0.7462], ["O", 0.6635, 0.8, 0.9604], ["O", 0.1665, 0.9854, 0.8108], ["O", 0.8076, 0.0824, 0.7235], ["Al", 0.3223, 0.1523, 0.699], ["O", 0.3517, 0.9495, 0.7761], ["O", 0.8525, 0.1662, 0.6284], ["O", 0.6955, 0.1555, 0.9107], ["O", 0.0033, 0.5688, 0.6269], ["O", 0.9168, 0.9298, 0.7308], ["Al", 0.4762, 0.7892, 0.6452], ["O", 0.8976, 0.5003, 0.8332], ["O", 0.847, 0.9334, 0.8174], ["Al", 0.8693, 0.2351, 0.7015], ["Al", 0.6893, 0.666, 0.9499], ["Al", 0.5539, 0.3777, 0.9418], ["O", 0.5821, 0.5087, 0.968], ["Ga", 0.0237, 0.5685, 0.7024], ["Ga", 0.5929, 0.0605, 0.844], ["O", 0.3065, 0.1435, 0.631], ["Ga", 0.3784, 0.9818, 0.6479], ["Al", 0.6169, 0.7793, 0.7926], ["Al", 0.7029, 0.1698, 0.6442], ["O", 0.7316, 0.1934, 0.6791], ["Al", 0.1411, 0.9933, 0.65], ["O", 0.4781, 0.6556, 0.6656], ["Al", 0.1615, 0.8732, 0.7809], ["O", 0.5809, 0.4725, 0.859], ["O", 0.8096, 0.1436, 0.9619], ["O", 0.6881, 0.6614, 0.6803], ["O", 0.3185, 0.6878, 0.6243], ["Al", 0.9505, 0.1291, 0.9466], ["O", 0.7288, 0.1787, 0.8153], ["O", 0.0379, 0.0349, 0.8674], ["O", 0.7782, 0.6256, 0.6292], ["O", 0.6958, 0.7076, 0.7717], ["O", 0.6461, 0.5556, 0.9198], ["O", 0.9123, 0.2965, 0.8631], ["Al", 0.0042, 0.1798, 0.6452], ["O", 0.222, 0.7248, 0.9215], ["O", 0.6516, 0.3039, 0.9589], ["O", 0.6301, 0.1267, 0.7548], ["O", 0.9486, 0.1496, 0.9091], ["O", 0.313, 0.5062, 0.7057], ["N", 0.7876, 0.7757, 0.8749], ["O", 0.5585, 0.5013, 0.7197], ["Al", 0.9914, 0.9496, 0.8008], ["O", 0.0131, 0.0263, 0.6332], ["Al", 0.7414, 0.1283, 0.781], ["O", 0.9434, 0.5181, 0.7759], ["O", 0.6405, 0.2455, 0.8575], ["Al", 0.5054, 0.3774, 0.7485], ["O", 0.5, 0.479, 0.6284], ["O", 0.1262, 0.5541, 0.6712], ["O", 0.3149, 0.9741, 0.9139], ["N", 0.4111, 0.943, 0.8359], ["N", 0.1839, 0.8608, 0.6344], ["O", 0.1763, 0.4755, 0.7653], ["O", 0.171, 0.7378, 0.801], ["Al", 0.0982, 0.1833, 0.8867], ["Ga", 0.3447, 0.3246, 0.6445], ["Al", 0.5143, 0.6232, 0.7005], ["O", 0.1614, 0.9642, 0.7483], ["O", 0.1269, 0.2117, 0.7302], ["Al", 0.174, 0.812, 0.8982], ["O", 0.1258, 0.4856, 0.8192], ["O", 0.3813, 0.0454, 0.6835], ["O", 0.0538, 0.5028, 0.9618], ["O", 0.3617, 0.3033, 0.6809], ["Al", 0.4938, 0.5595, 0.8416], ["N", 0.5409, 0.0043, 0.6309], ["O", 0.1818, 0.3496, 0.8714], ["Al", 0.9887, 0.4053, 0.758], ["O", 0.6283, 0.7909, 0.627], ["O", 0.3436, 0.3572, 0.7621], ["O", 0.3554, 0.1509, 0.8662], ["Ga", 0.8188, 0.6037, 0.7705], ["Ga", 0.3673, 0.8352, 0.8035], ["Ga", 0.3063, 0.8589, 0.7021], ["O", 0.8434, 0.6761, 0.7306], ["Al", 0.2777, 0.5239, 0.7976], ["Al", 0.0308, 0.573, 0.809], ["Al", 0.2961, 0.5205, 0.8908], ["Al", 0.8018, 0.326, 0.8394], ["Ga", 0.1806, 0.4237, 0.6749], ["O", 0.1262, 0.8457, 0.865], ["O", 0.9831, 0.991, 0.9592], ["O", 0.4193, 0.709, 0.7907], ["Ga", 0.239, 0.4022, 0.7376], ["O", 0.1074, 0.2623, 0.9626], ["O", 0.0115, 0.2451, 0.6792], ["O", 0.845, 0.517, 0.68], ["O", 0.6094, 0.7847, 0.7225], ["N", 0.97, 0.4022, 0.7205], ["Ga", 0.2679, 0.9878, 0.8424], ["N", 0.1804, 0.3349, 0.6352], ["O", 0.6593, 0.4361, 0.7672], ["O", 0.3701, 0.2658, 0.9589], ["Al", 0.4532, 0.0626, 0.7487], ["Al", 0.6626, 0.1535, 0.9457], ["Al", 0.835, 0.5094, 0.6429], ["O", 0.1727, 0.8731, 0.9632], ["Al", 0.2206, 0.1553, 0.7553], ["Al", 0.5292, 0.3017, 0.8702], ["O", 0.6035, 0.7353, 0.8291]]}, "structure_after_r2scan": {"lattice_angstrom": [[9.567, 5.524, 0.0], [-9.567, 5.524, 0.0], [0.0, 0.0, 47.481]], "sites_fractional": [["Ga", 0.9993, 0.5073, 0.5901], ["Ga", 0.167, 0.8352, 0.5937], ["Ga", 0.999, 0.0009, 0.5921], ["Ga", 0.1708, 0.3412, 0.5945], ["Ga", 0.33, 0.6672, 0.587], ["Ga", 0.3279, 0.1588, 0.591], ["Ga", 0.4989, 0.4956, 0.5897], ["Ga", 0.6617, 0.8285, 0.5899], ["Ga", 0.5054, 0.9982, 0.5914], ["Ga", 0.6688, 0.3304, 0.5905], ["Ga", 0.8262, 0.6628, 0.5914], ["Ga", 0.837, 0.1675, 0.5892], ["N", 0.1635, 0.6711, 0.5761], ["N", 0.3351, 0.9977, 0.578], ["N", 0.1648, 0.1689, 0.5784], ["N", 0.3333, 0.4988, 0.5772], ["N", 0.5002, 0.8332, 0.5758], ["N", 0.4981, 0.326, 0.5782], ["N", 0.6635, 0.6633, 0.5765], ["N", 0.8323, 0.9966, 0.5778], ["N", 0.6697, 0.166, 0.5768], ["N", 0.8296, 0.4995, 0.5767], ["N", 0.9972, 0.8326, 0.5796], ["N", 0.0042, 0.3394, 0.5786], ["Ga", 0.1657, 0.668, 0.5358], ["Ga", 0.3335, 0.9992, 0.5368], ["Ga", 0.1664, 0.1676, 0.537], ["Ga", 0.3327, 0.4988, 0.5362], ["Ga", 0.5006, 0.8342, 0.5355], ["Ga", 0.4998, 0.3318, 0.5365], ["Ga", 0.6666, 0.6663, 0.5359], ["Ga", 0.8335, 0.9991, 0.5363], ["Ga", 0.6666, 0.1664, 0.536], ["Ga", 0.8328, 0.5001, 0.536], ["Ga", 1.0, 0.8332, 0.5373], ["Ga", 0.0019, 0.3351, 0.5368], ["N", 0.0, 0.5, 0.5227], ["N", 0.1667, 0.8333, 0.5227], ["N", 0.0, 0.0, 0.5227], ["N", 0.1667, 0.3333, 0.5227], ["N", 0.3333, 0.6667, 0.5227], ["N", 0.3333, 0.1667, 0.5227], ["N", 0.5, 0.5, 0.5227], ["N", 0.6667, 0.8333, 0.5227], ["N", 0.5, 0.0, 0.5227], ["N", 0.6667, 0.3333, 0.5227], ["N", 0.8333, 0.6667, 0.5227], ["N", 0.8333, 0.1667, 0.5227], ["Ga", 0.0, 0.5, 0.4815], ["Ga", 0.1667, 0.8333, 0.4815], ["Ga", 0.0, 0.0, 0.4815], ["Ga", 0.1667, 0.3333, 0.4815], ["Ga", 0.3333, 0.6667, 0.4815], ["Ga", 0.3333, 0.1667, 0.4815], ["Ga", 0.5, 0.5, 0.4815], ["Ga", 0.6667, 0.8333, 0.4815], ["Ga", 0.5, 0.0, 0.4815], ["Ga", 0.6667, 0.3333, 0.4815], ["Ga", 0.8333, 0.6667, 0.4815], ["Ga", 0.8333, 0.1667, 0.4815], ["N", 0.1667, 0.6667, 0.468], ["N", 0.3333, 1.0, 0.468], ["N", 0.1667, 0.1667, 0.468], ["N", 0.3333, 0.5, 0.468], ["N", 0.5, 0.8333, 0.468], ["N", 0.5, 0.3333, 0.468], ["N", 0.6667, 0.6667, 0.468], ["N", 0.8333, 1.0, 0.468], ["N", 0.6667, 0.1667, 0.468], ["N", 0.8333, 0.5, 0.468], ["N", 0.0, 0.8333, 0.468], ["N", 1.0, 0.3333, 0.468], ["Ga", 0.1667, 0.6667, 0.4268], ["Ga", 0.3333, 1.0, 0.4268], ["Ga", 0.1667, 0.1667, 0.4268], ["Ga", 0.3333, 0.5, 0.4268], ["Ga", 0.5, 0.8333, 0.4268], ["Ga", 0.5, 0.3333, 0.4268], ["Ga", 0.6667, 0.6667, 0.4268], ["Ga", 0.8333, 1.0, 0.4268], ["Ga", 0.6667, 0.1667, 0.4268], ["Ga", 0.8333, 0.5, 0.4268], ["Ga", 0.0, 0.8333, 0.4268], ["Ga", 1.0, 0.3333, 0.4268], ["N", 0.0, 0.5, 0.4133], ["N", 0.1667, 0.8333, 0.4133], ["N", 0.0, 0.0, 0.4133], ["N", 0.1667, 0.3333, 0.4133], ["N", 0.3333, 0.6667, 0.4133], ["N", 0.3333, 0.1667, 0.4133], ["N", 0.5, 0.5, 0.4133], ["N", 0.6667, 0.8333, 0.4133], ["N", 0.5, 0.0, 0.4133], ["N", 0.6667, 0.3333, 0.4133], ["N", 0.8333, 0.6667, 0.4133], ["N", 0.8333, 0.1667, 0.4133], ["Ga", 0.0, 0.5, 0.3721], ["Ga", 0.1667, 0.8333, 0.3721], ["Ga", 0.0, 0.0, 0.3721], ["Ga", 0.1667, 0.3333, 0.3721], ["Ga", 0.3333, 0.6667, 0.3721], ["Ga", 0.3333, 0.1667, 0.3721], ["Ga", 0.5, 0.5, 0.3721], ["Ga", 0.6667, 0.8333, 0.3721], ["Ga", 0.5, 0.0, 0.3721], ["Ga", 0.6667, 0.3333, 0.3721], ["Ga", 0.8333, 0.6667, 0.3721], ["Ga", 0.8333, 0.1667, 0.3721], ["N", 0.1667, 0.6667, 0.3586], ["N", 0.3333, 1.0, 0.3586], ["N", 0.1667, 0.1667, 0.3586], ["N", 0.3333, 0.5, 0.3586], ["N", 0.5, 0.8333, 0.3586], ["N", 0.5, 0.3333, 0.3586], ["N", 0.6667, 0.6667, 0.3586], ["N", 0.8333, 1.0, 0.3586], ["N", 0.6667, 0.1667, 0.3586], ["N", 0.8333, 0.5, 0.3586], ["N", 0.0, 0.8333, 0.3586], ["N", 1.0, 0.3333, 0.3586], ["H", 0.3333, 1.0, 0.3372], ["H", 0.1667, 0.1667, 0.3372], ["H", 0.3333, 0.5, 0.3372], ["H", 0.5, 0.8333, 0.3372], ["H", 0.6667, 0.6667, 0.3372], ["H", 0.6667, 0.1667, 0.3372], ["H", 0.8333, 0.5, 0.3372], ["H", 0.0, 0.8333, 0.3372], ["H", 1.0, 0.3333, 0.3372], ["Ga", 0.0075, 0.5024, 0.9981], ["Ga", 0.1684, 0.8367, 0.0021], ["Ga", 0.9992, 0.9998, 0.0002], ["Ga", 0.1549, 0.3266, 0.9997], ["Ga", 0.3357, 0.6749, 0.0008], ["Ga", 0.338, 0.1793, 0.9976], ["Ga", 0.5052, 0.5002, 0.0025], ["Ga", 0.6665, 0.83, 0.9978], ["Ga", 0.4988, 0.9994, 0.9997], ["Ga", 0.6661, 0.3337, 0.9987], ["Ga", 0.8345, 0.667, 0.0012], ["Ga", 0.8299, 0.165, 0.0015], ["N", 0.1671, 0.6702, 0.0148], ["N", 0.3364, 0.0086, 0.0124], ["N", 0.1678, 0.1658, 0.0131], ["N", 0.3304, 0.4983, 0.011], ["N", 0.5057, 0.8378, 0.0136], ["N", 0.5022, 0.3316, 0.0147], ["N", 0.6699, 0.6695, 0.0152], ["N", 0.8327, 0.9984, 0.0131], ["N", 0.6645, 0.1669, 0.0131], ["N", 0.8359, 0.4988, 0.0117], ["N", 0.0005, 0.8355, 0.0141], ["N", 0.9956, 0.3313, 0.0142], ["Ga", 0.166, 0.6666, 0.055], ["Ga", 0.3345, 0.0023, 0.0541], ["Ga", 0.1675, 0.1663, 0.0543], ["Ga", 0.3325, 0.4997, 0.0539], ["Ga", 0.5018, 0.8345, 0.0544], ["Ga", 0.5003, 0.3321, 0.055], ["Ga", 0.6677, 0.6681, 0.0552], ["Ga", 0.8327, 0.999, 0.0543], ["Ga", 0.666, 0.1668, 0.0544], ["Ga", 0.8339, 0.4993, 0.0537], ["Ga", 1.0, 0.8338, 0.055], ["Ga", 0.9995, 0.3335, 0.0548], ["N", 0.0, 0.5, 0.0682], ["N", 0.1667, 0.8333, 0.0682], ["N", 0.0, 0.0, 0.0682], ["N", 0.1667, 0.3333, 0.0682], ["N", 0.3333, 0.6667, 0.0682], ["N", 0.3333, 0.1667, 0.0682], ["N", 0.5, 0.5, 0.0682], ["N", 0.6667, 0.8333, 0.0682], ["N", 0.5, 0.0, 0.0682], ["N", 0.6667, 0.3333, 0.0682], ["N", 0.8333, 0.6667, 0.0682], ["N", 0.8333, 0.1667, 0.0682], ["Ga", 0.0, 0.5, 0.1094], ["Ga", 0.1667, 0.8333, 0.1094], ["Ga", 0.0, 0.0, 0.1094], ["Ga", 0.1667, 0.3333, 0.1094], ["Ga", 0.3333, 0.6667, 0.1094], ["Ga", 0.3333, 0.1667, 0.1094], ["Ga", 0.5, 0.5, 0.1094], ["Ga", 0.6667, 0.8333, 0.1094], ["Ga", 0.5, 0.0, 0.1094], ["Ga", 0.6667, 0.3333, 0.1094], ["Ga", 0.8333, 0.6667, 0.1094], ["Ga", 0.8333, 0.1667, 0.1094], ["N", 0.1667, 0.6667, 0.1229], ["N", 0.3333, 1.0, 0.1229], ["N", 0.1667, 0.1667, 0.1229], ["N", 0.3333, 0.5, 0.1229], ["N", 0.5, 0.8333, 0.1229], ["N", 0.5, 0.3333, 0.1229], ["N", 0.6667, 0.6667, 0.1229], ["N", 0.8333, 1.0, 0.1229], ["N", 0.6667, 0.1667, 0.1229], ["N", 0.8333, 0.5, 0.1229], ["N", 0.0, 0.8333, 0.1229], ["N", 1.0, 0.3333, 0.1229], ["Ga", 0.1667, 0.6667, 0.1641], ["Ga", 0.3333, 1.0, 0.1641], ["Ga", 0.1667, 0.1667, 0.1641], ["Ga", 0.3333, 0.5, 0.1641], ["Ga", 0.5, 0.8333, 0.1641], ["Ga", 0.5, 0.3333, 0.1641], ["Ga", 0.6667, 0.6667, 0.1641], ["Ga", 0.8333, 1.0, 0.1641], ["Ga", 0.6667, 0.1667, 0.1641], ["Ga", 0.8333, 0.5, 0.1641], ["Ga", 0.0, 0.8333, 0.1641], ["Ga", 1.0, 0.3333, 0.1641], ["N", 0.0, 0.5, 0.1776], ["N", 0.1667, 0.8333, 0.1776], ["N", 0.0, 0.0, 0.1776], ["N", 0.1667, 0.3333, 0.1776], ["N", 0.3333, 0.6667, 0.1776], ["N", 0.3333, 0.1667, 0.1776], ["N", 0.5, 0.5, 0.1776], ["N", 0.6667, 0.8333, 0.1776], ["N", 0.5, 0.0, 0.1776], ["N", 0.6667, 0.3333, 0.1776], ["N", 0.8333, 0.6667, 0.1776], ["N", 0.8333, 0.1667, 0.1776], ["Ga", 0.0, 0.5, 0.2188], ["Ga", 0.1667, 0.8333, 0.2188], ["Ga", 0.0, 0.0, 0.2188], ["Ga", 0.1667, 0.3333, 0.2188], ["Ga", 0.3333, 0.6667, 0.2188], ["Ga", 0.3333, 0.1667, 0.2188], ["Ga", 0.5, 0.5, 0.2188], ["Ga", 0.6667, 0.8333, 0.2188], ["Ga", 0.5, 0.0, 0.2188], ["Ga", 0.6667, 0.3333, 0.2188], ["Ga", 0.8333, 0.6667, 0.2188], ["Ga", 0.8333, 0.1667, 0.2188], ["N", 0.1667, 0.6667, 0.2323], ["N", 0.3333, 1.0, 0.2323], ["N", 0.1667, 0.1667, 0.2323], ["N", 0.3333, 0.5, 0.2323], ["N", 0.5, 0.8333, 0.2323], ["N", 0.5, 0.3333, 0.2323], ["N", 0.6667, 0.6667, 0.2323], ["N", 0.8333, 1.0, 0.2323], ["N", 0.6667, 0.1667, 0.2323], ["N", 0.8333, 0.5, 0.2323], ["N", 0.0, 0.8333, 0.2323], ["N", 1.0, 0.3333, 0.2323], ["H", 0.3333, 1.0, 0.2538], ["H", 0.1667, 0.1667, 0.2538], ["H", 0.3333, 0.5, 0.2538], ["H", 0.5, 0.8333, 0.2538], ["H", 0.6667, 0.6667, 0.2538], ["H", 0.6667, 0.1667, 0.2538], ["H", 0.8333, 0.5, 0.2538], ["H", 0.0, 0.8333, 0.2538], ["H", 1.0, 0.3333, 0.2538], ["Ga", 0.7207, 0.539, 0.7029], ["Al", 0.9671, 0.8498, 0.8783], ["O", 0.4935, 0.2747, 0.9084], ["O", 0.2059, 0.1759, 0.9141], ["Al", 0.3209, 0.8652, 0.9451], ["O", 0.3555, 0.4527, 0.8186], ["Al", 0.0107, 0.8444, 0.9482], ["N", 0.1029, 0.751, 0.7065], ["N", 0.2811, 0.4748, 0.9282], ["Al", 0.0407, 0.8729, 0.7187], ["O", 0.8577, 0.699, 0.9619], ["Al", 0.7466, 0.764, 0.7384], ["O", 0.3455, 0.8021, 0.6681], ["O", 0.4467, 0.9154, 0.7261], ["O", 0.1291, 0.0068, 0.6877], ["O", 0.7142, 0.3287, 0.6292], ["Al", 0.7429, 0.8595, 0.8487], ["O", 0.4631, 0.5867, 0.8772], ["O", 0.0209, 0.8168, 0.9125], ["Al", 0.6195, 0.947, 0.7355], ["O", 0.0445, 0.074, 0.7759], ["Al", 0.2067, 0.5768, 0.9427], ["O", 0.3305, 0.7239, 0.9645], ["O", 0.6619, 0.9267, 0.7737], ["O", 0.7049, 0.9951, 0.8629], ["Al", 0.6179, 0.6369, 0.6463], ["Al", 0.8044, 0.1372, 0.8877], ["Al", 0.1742, 0.6818, 0.6461], ["O", 0.9541, 0.7685, 0.785], ["Al", 0.25, 0.3086, 0.9408], ["N", 0.3867, 0.1737, 0.7365], ["O", 0.4915, 0.0053, 0.9595], ["Al", 0.3265, 0.1227, 0.904], ["Al", 0.0839, 0.4163, 0.8558], ["O", 0.1824, 0.5661, 0.8755], ["Al", 0.6327, 0.6, 0.8858], ["O", 0.9045, 0.2117, 0.7686], ["Al", 0.946, 0.0888, 0.746], ["O", 0.6617, 0.7925, 0.9604], ["O", 0.1572, 0.9718, 0.8108], ["O", 0.7978, 0.0687, 0.7232], ["Al", 0.3155, 0.1442, 0.6995], ["O", 0.3416, 0.9359, 0.7764], ["O", 0.8479, 0.1625, 0.6285], ["O", 0.6896, 0.1431, 0.9108], ["O", 0.9979, 0.5641, 0.6273], ["O", 0.9068, 0.9148, 0.7304], ["Al", 0.4689, 0.7803, 0.6459], ["O", 0.8853, 0.4854, 0.8332], ["O", 0.8437, 0.9252, 0.8187], ["Al", 0.8599, 0.2235, 0.7018], ["Al", 0.6869, 0.6582, 0.9494], ["Al", 0.5491, 0.3702, 0.9416], ["O", 0.5828, 0.5023, 0.9683], ["Ga", 0.0124, 0.5568, 0.7025], ["Ga", 0.5833, 0.045, 0.8441], ["O", 0.3015, 0.1385, 0.631], ["Ga", 0.3739, 0.975, 0.6486], ["Al", 0.6005, 0.7614, 0.7922], ["Al", 0.6976, 0.165, 0.6444], ["O", 0.724, 0.1853, 0.6792], ["Al", 0.1365, 0.9882, 0.6502], ["O", 0.4707, 0.647, 0.6662], ["Al", 0.1505, 0.8583, 0.7811], ["O", 0.5739, 0.4587, 0.8588], ["O", 0.8042, 0.1359, 0.9621], ["O", 0.6771, 0.6459, 0.6808], ["O", 0.3125, 0.6825, 0.6246], ["Al", 0.9437, 0.1192, 0.9464], ["O", 0.719, 0.1632, 0.8154], ["O", 0.0352, 0.0217, 0.868], ["O", 0.773, 0.6206, 0.6295], ["O", 0.6841, 0.6933, 0.7719], ["O", 0.6408, 0.5441, 0.9198], ["O", 0.904, 0.282, 0.8632], ["Al", 0.9986, 0.174, 0.6454], ["O", 0.2165, 0.7147, 0.9214], ["O", 0.6467, 0.2957, 0.9589], ["O", 0.6206, 0.113, 0.755], ["O", 0.941, 0.1368, 0.9091], ["O", 0.3038, 0.4938, 0.7061], ["N", 0.7801, 0.7627, 0.8752], ["O", 0.5467, 0.4865, 0.7203], ["Al", 0.9824, 0.9369, 0.801], ["O", 0.0093, 0.0219, 0.633], ["Al", 0.7319, 0.1138, 0.7811], ["O", 0.9325, 0.5032, 0.7761], ["O", 0.632, 0.2297, 0.8579], ["Al", 0.4945, 0.3635, 0.7493], ["O", 0.4941, 0.4726, 0.6287], ["O", 0.1197, 0.5463, 0.6714], ["O", 0.3084, 0.9636, 0.9138], ["N", 0.4006, 0.9265, 0.8365], ["N", 0.1797, 0.8559, 0.6346], ["O", 0.1651, 0.4601, 0.7655], ["O", 0.1597, 0.7226, 0.8011], ["Al", 0.0909, 0.1692, 0.887], ["Ga", 0.3384, 0.3182, 0.6449], ["Al", 0.504, 0.6094, 0.701], ["O", 0.1519, 0.95, 0.7484], ["O", 0.1177, 0.1975, 0.7301], ["Al", 0.1675, 0.8009, 0.8981], ["O", 0.1134, 0.4688, 0.8193], ["O", 0.3745, 0.0375, 0.6841], ["O", 0.0535, 0.4959, 0.9624], ["O", 0.355, 0.2945, 0.6811], ["Al", 0.4854, 0.5457, 0.8414], ["N", 0.5364, 0.9998, 0.6312], ["O", 0.1747, 0.3352, 0.8718], ["Al", 0.9786, 0.3914, 0.7581], ["O", 0.6211, 0.7834, 0.6275], ["O", 0.3322, 0.3423, 0.7626], ["O", 0.3483, 0.1386, 0.8662], ["Ga", 0.808, 0.5892, 0.7709], ["Ga", 0.3558, 0.8205, 0.8038], ["Ga", 0.2964, 0.8491, 0.7024], ["O", 0.8303, 0.6581, 0.7312], ["Al", 0.2656, 0.5076, 0.7979], ["Al", 0.0192, 0.5576, 0.8092], ["Al", 0.2893, 0.5071, 0.8906], ["Al", 0.7926, 0.3108, 0.8394], ["Ga", 0.1714, 0.4147, 0.6756], ["O", 0.1184, 0.831, 0.8649], ["O", 0.9796, 0.9833, 0.9594], ["O", 0.4064, 0.6924, 0.7908], ["Ga", 0.2285, 0.3875, 0.738], ["O", 0.1005, 0.2526, 0.9628], ["O", 0.0033, 0.236, 0.6794], ["O", 0.835, 0.5055, 0.6802], ["O", 0.6003, 0.7713, 0.7229], ["N", 0.9605, 0.3907, 0.7205], ["Ga", 0.2591, 0.9745, 0.8423], ["N", 0.1747, 0.3295, 0.6356], ["O", 0.6465, 0.422, 0.7686], ["O", 0.3661, 0.2617, 0.9595], ["Al", 0.4436, 0.0495, 0.7492], ["Al", 0.6571, 0.1451, 0.9455], ["Al", 0.8291, 0.5039, 0.6433], ["O", 0.1693, 0.8656, 0.9633], ["Al", 0.2103, 0.1408, 0.7555], ["Al", 0.522, 0.2883, 0.8702], ["O", 0.5947, 0.7218, 0.8289]]}, "definitions": "The barrier for holes is the channel's valence edge less the insulator's, and that for electrons is the insulator's conduction edge less the channel's. By our own rule, the glass's valence edge passes over one filled level for every 20 anions, which in oxides usually puts it 0.2 to 0.7 eV under the highest, and with nitrogen can put it further. Its conduction edge passes over up to as many empty levels that are spread over fewer than ten atoms.", "run_times": ["r²SCAN and HSE06 on the channel's crystal (4 atoms): 11 s on 16 vCPUs (Intel Xeon).", "melt, quench and vibrations of the glass with PET-MAD, 6 runs (124 atoms): 2,200 to 2,322 s each on 4 vCPUs (AMD EPYC).", "r²SCAN relaxation of the glass in the DFT code, 6 runs (124 atoms): 117 to 654 s each on 16 vCPUs (AMD EPYC, Intel Xeon).", "levels of the glass in the DFT code, once with HSE06 and twice with dielectric-dependent PBE0, 6 runs (124 atoms): 199 to 460 s each on 16 vCPUs (AMD EPYC, Intel Xeon).", "melt and quench of the insulator on the channel with PET-MAD, 10 runs (310 atoms): 1,285 to 2,459 s each on 16 vCPUs (AMD EPYC).", "r²SCAN relaxation of the stack in the DFT code, 10 runs (400 atoms): 300 to 964 s each on 16 vCPUs (AMD EPYC, Intel Xeon)."]}